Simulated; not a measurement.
{"formula": "AuSc4Se3", "space_group": "P2/c", "property": "band gap", "method": {"name": "HSE06, without phonons or spin–orbit coupling", "program": "dft", "known_error": "In our tests HSE06 closed several narrow gaps, of up to 0.3 eV, and an optical one of 0.75 eV. A zero can also be false where the real crystal has a lower symmetry."}, "notes": ["The calculation keeps the crystal's symmetry, so it could miss a gap that needs orbitals or charges to order, or atoms to pair."], "values": {"band_gap_eV": 0.0, "band_gap_with_spin_orbit_eV": null}, "structure": {"cell": {"a": 6.851, "b": 7.782, "c": 6.617, "beta": 109.24}, "sites": [["Au", "2e", 0, 0.118, 0.25], ["Sc", "4g", 0.2432, 0.3672, 0.4956], ["Sc", "4g", 0.2504, 0.1265, 0.0011], ["Se", "2e", 0, 0.6215, 0.25], ["Se", "2f", 0.5, 0.3823, 0.25], ["Se", "2f", 0.5, 0.8727, 0.25]], "relaxed_in": "r²SCAN", "starting_structure": "a calculated one from the Alexandria database"}, "ground_state": {"method": "r²SCAN", "program": "dft", "energy_above_hull_meV_per_atom": 38, "band_gap_eV": 0.0, "band_gap_with_spin_orbit_eV": 0.0, "magnetic_order": "none"}, "notes_on_the_results": {"notes": ["HSE06 with spin–orbit coupling wasn't run, since so plain a metal would have no gap with it either."]}, "run_times": {"this_property": ["HSE06 single point with band energies (16 atoms, 48 k-points, bands at 7 k-points): 41 s on 16 vCPUs (AMD EPYC)."]}}